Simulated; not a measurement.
{"material": "amorphous Mg₀.₈Si₀.₂O₁.₂ on monolayer MoSe₂", "family": "amorphous insulators on monolayer channels", "design": {"channel": "MoSe2", "host": "Mg", "guest": "Si", "share": 0.2, "nitrogen": 0}, "what": "band alignment of amorphous Mg₀.₈Si₀.₂O₁.₂ and monolayer MoSe₂, as the mean of 16 stacks", "method": "A stack is periodic, with one perfect trigonal prismatic sheet of 12 formula units between the two faces of a film of the insulator. The film was melted and quenched alone by the learned potential PET-MAD, with every mass set to 25 u, and four hydrogens on each face, which extra anions balance (two H₂O in an oxide). Restraints kept it within 21 Å, the anions apart, and each hydrogen on an anion near its face. That potential, with D3's dispersion, laid the sheet on the film and set the stack's height. Then r²SCAN+rVV10 relaxed its atoms for up to about eight steps at Γ, and r²SCAN at one other k-point lined up the sheet and the film's middle by the potentials at their atoms. The insulator's edges are medians over 6 cells of the glass alone, which PET-MAD quenched and r²SCAN relaxed. They are from PBE0 with 1/ε∞ of exact exchange, in one snapshot of PET-MAD's zero-point and 300 K vibrations. The sheet is cut from the 2H crystal, as r²SCAN+rVV10 relaxes that. Its edges are the free sheet's in HSE06, each moved as spin–orbit coupling moves r²SCAN's. The code is our DFT code, but for the crystal, the spin–orbit shifts and the glass's ε∞, which are VASP's. The optical permittivity is from r²SCAN in VASP.", "check_against_measurements": {"summary": "This method failed its check, against 20 barriers for holes by photoemission on MoS₂ and WS₂ of one or more layers. A change of insulator was 1.31 eV off (root mean square), where 0.5 was allowed and predicting no change gives 1.28. The values were 1.0 eV off, and the worst, one each of TiO₂ and ZnO, 2.5 eV. Three changes of channel on silica were 0.95 eV off, against 0.57. Six conduction edges by internal photoemission were from 0.4 eV too low to 1.4 eV too high. These figures are from before hydrogen was tethered to the anions in the melt. The channel's gap, which the barrier for electrons subtracts, is unchecked, as are the density, the permittivity and the bonds.", "properties": {}}, "caveats": ["The barriers rest on the dipoles of the film's faces, which the potential and the assumed amount of hydrogen set, and the standard errors leave that out. The potential feels no long-range field, and nothing keeps a film unpolarised. So a stack's barriers are for the film's middle, between faces whose own can differ by 2 eV. An insulator that is grown on a sheet may meet it quite differently, and its screening of the sheet's gap isn't included.", "A stack has a gap if r²SCAN gives it over 0.3 eV at its one k-point. The others are averaged in, and the mean is unsound if they are the majority.", "By our own rule, a cell is partly crystallised if its cations' strongest Bragg peak is over half a perfect crystal's. Glassy ones have 0.15 to 0.4 of it, and some lie between.", "The hybrid's gaps of these glasses can miss those of real films by about 2 eV either way. Silica's is 9.9 eV against a measured 8.9 (Afanas'ev and Stesmans, 2000).", "The quick quench leaves defects in some films, such as molecules of water, or silicon with under four anions."], "percent_of_stacks_with_a_gap": 100.0, "channel_gap_ev": 1.799, "values": {"electron_barrier_ev": 2.784, "hole_barrier_ev": 2.032, "insulator_gap_ev": 6.615, "density_g_cm3": 2.799, "optical_permittivity": 2.654}, "standard_errors_of_sampling": {"electron_barrier_ev": 0.066, "hole_barrier_ev": 0.08, "insulator_gap_ev": 0.039, "density_g_cm3": 0.019, "optical_permittivity": 0.013}, "standard_deviation_between_stacks_ev": 0.26, "with_the_glass_edges_from": {"r2scan": {"electron_barrier_ev": 1.979, "hole_barrier_ev": 0.127}, "hse06": {"electron_barrier_ev": 2.175, "hole_barrier_ev": 0.952}, "dielectric_dependent_pbe0_at_rest": {"electron_barrier_ev": 2.883, "hole_barrier_ev": 2.199}}, "partly_crystallised_but_counted_with_the_rest": {"stacks": "0 of 16", "cells_of_the_glass": "0 of 6"}, "estimate_for_four_sheets": {"how": "No such stack was calculated. Four free sheets' edges are placed by the potentials at their outermost sheet's atoms, in the monolayer's line-up. They are from a 6×6 k-mesh, which can widen the gap by about 0.1 eV.", "electron_barrier_ev": 2.823, "hole_barrier_ev": 2.253, "channel_gap_ev": 1.539}, "definitions": "The barrier for holes is the channel's valence edge less the insulator's, and that for electrons is the insulator's conduction edge less the channel's. By our own rule, the glass's valence edge passes over one filled level for every 20 anions, which in oxides usually puts it 0.2 to 0.7 eV under the highest, and with nitrogen can put it further. Its conduction edge passes over up to as many empty levels that are spread over fewer than ten atoms.", "run_times": ["r²SCAN and HSE06 on the channel in our DFT code, 2 runs (3 to 12 atoms): 10 to 58 s each on 16 vCPUs (AMD EPYC).", "melt, quench and vibrations of the glass with PET-MAD, 6 runs (132 atoms): 2,830 to 3,625 s each on 4 vCPUs (AMD EPYC).", "r²SCAN relaxation of the glass in our DFT code, 6 runs (132 atoms): 139 to 285 s each on 16 vCPUs (AMD EPYC, Intel Xeon).", "levels of the glass in our DFT code, once with HSE06 and twice with dielectric-dependent PBE0, 6 runs (132 atoms): 309 to 537 s each on 16 vCPUs (AMD EPYC, Intel Xeon).", "melt and quench of the film with PET-MAD, 16 runs (166 atoms): 2,121 to 3,254 s each on 4 vCPUs (AMD EPYC).", "relaxation of the sheet on the film with PET-MAD and D3, 16 runs (202 atoms): 334 to 892 s each on 4 vCPUs (AMD EPYC, Intel Xeon).", "r²SCAN+rVV10 relaxation of the stack in our DFT code, 16 runs (202 atoms): 70 to 158 s each on 16 vCPUs (AMD EPYC, Intel Xeon)."]}